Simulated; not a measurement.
{"material": "amorphous Si at 2.378 g/cm³", "nominal_atomic_percent": {"Si": 100.0}, "how_its_cells_were_made": "Learned potentials (NEPs) cooled 6 melts of about 100 atoms (starting temperature 1700 to 2000 K) at 1.5 to 6.8 K/ps, at the stated density. Of several coolings of each, the amorphous one of lowest energy was annealed by the learned potential PET-MAD. The amorphous ones were 6 from NEP89. VASP, in r²SCAN+rVV10 without spin, then relaxed each glass's atoms at 0 K. Springs hindered gas molecules from forming while it was hot. The density is an input. So fast a quench leaves far more dangling bonds than a real film has, and the composition may really crystallise or unmix.", "cell": "Number 5 of 6. One cell's values scatter about the glass's.", "atoms_in_the_cell": {"Si": 100}, "structure": {"method": "A learned potential's quench, last relaxed in r²SCAN+rVV10 by our DFT code.", "cubic_cell_side_angstrom": 12.517, "positions_angstrom": {"Si": [[10.91, 4.42, 10.56], [10.84, 8.2, 11.4], [5.72, 2.88, 0.34], [6.34, 11.07, 0.09], [4.88, 4.8, 9.64], [5.45, 11.56, 8.37], [3.3, 5.69, 6.12], [1.84, 6.31, 3.02], [6.86, 1.81, 2.11], [10.56, 2.13, 2.95], [1.72, 7.4, 0.9], [11.18, 8.36, 2.81], [9.66, 9.69, 7.74], [5.18, 5.25, 4.82], [9.36, 7.3, 7.94], [11.63, 11.34, 1.42], [8.69, 4.92, 1.67], [4.22, 12.14, 12.08], [8.72, 11.09, 9.55], [2.3, 10.45, 2.86], [6.43, 3.59, 5.98], [5.03, 6.62, 11.54], [6.71, 4.23, 8.26], [11.92, 7.44, 0.8], [1.55, 2.27, 4.51], [12.5, 7.82, 6.27], [5.6, 0.36, 3.47], [4.24, 10.61, 10.16], [5.83, 7.86, 8.29], [8.29, 10.08, 3.49], [6.28, 9.79, 7.0], [8.91, 6.52, 5.67], [11.89, 10.02, 6.9], [2.16, 3.63, 6.35], [9.47, 11.66, 2.29], [0.6, 0.69, 1.09], [7.43, 6.35, 11.27], [12.48, 10.26, 3.23], [7.5, 6.37, 8.9], [2.15, 7.21, 9.43], [11.97, 3.2, 4.33], [5.36, 7.01, 1.41], [11.66, 10.39, 11.76], [10.61, 12.07, 10.52], [3.56, 3.55, 1.26], [2.32, 1.8, 2.35], [4.35, 0.26, 6.78], [9.0, 3.07, 10.86], [7.49, 9.78, 11.06], [11.49, 0.91, 8.82], [6.06, 10.58, 3.21], [5.06, 9.4, 1.3], [2.69, 9.53, 0.79], [8.37, 0.28, 5.92], [8.68, 8.17, 12.25], [12.22, 5.32, 3.51], [12.38, 2.98, 9.44], [1.87, 4.15, 12.24], [6.16, 1.22, 5.61], [6.73, 7.04, 4.73], [5.49, 9.12, 4.92], [3.98, 6.43, 8.21], [10.99, 5.45, 1.55], [3.94, 2.66, 9.75], [12.03, 4.1, 0.07], [5.51, 8.7, 10.43], [9.97, 0.31, 4.21], [0.13, 4.23, 7.48], [8.91, 8.36, 2.1], [1.43, 10.52, 11.49], [3.61, 12.41, 2.34], [1.83, 2.43, 10.68], [11.29, 2.0, 0.73], [10.71, 3.4, 6.28], [10.95, 6.62, 9.57], [0.28, 6.5, 8.2], [1.42, 10.75, 7.83], [11.02, 6.96, 4.68], [9.59, 1.09, 11.95], [3.23, 9.32, 4.67], [8.53, 3.2, 3.18], [1.91, 0.29, 11.73], [9.74, 1.58, 7.41], [5.44, 1.34, 11.05], [8.33, 10.4, 5.95], [2.25, 9.56, 9.59], [1.07, 0.51, 7.87], [11.73, 11.51, 5.04], [7.41, 6.67, 2.51], [8.07, 2.41, 8.84], [2.0, 7.41, 5.11], [2.78, 11.2, 5.98], [8.65, 4.18, 5.35], [7.57, 4.26, 12.25], [2.59, 6.28, 11.55], [7.05, 0.38, 9.46], [3.01, 1.91, 7.74], [1.08, 0.24, 5.52], [4.02, 5.39, 2.69], [7.96, 0.17, 0.88]]}}, "density": {"method": "It's an input.", "g_per_cm3": 2.38}, "pressure": {"method": "The static pressure at that density, in r²SCAN+rVV10 by our DFT code.", "known_error": "It was within 1.5 GPa of VASP's in 19 films. It depends on the quench, and isn't a prediction of a deposited film's stress.", "gpa": 0.9}, "thermal_conductivity": {"method": "Calculated by the harmonic theory of Allen and Feldman, in r²SCAN+rVV10 without spin, by our plane-wave PAW DFT code. That relaxed the cell's atoms again at its volume, to 0.003 eV/Å, and found its force constants by perturbation theory, at 500 eV and the k-point (¼, ¼, ¼). They were interpolated to 4×4×4 wavevectors. The long-ranged forces of the Born charges are left out in this cell, where the filled and empty levels at that k-point, which may be a defect's, lie within 0.5 eV, and the levels there are smeared by 0.05 eV. A mode's diffusivity sums its couplings to the others by the heat flux, and we gave that sum's delta function a Gaussian's standard deviation of 1.1 meV, which is four spacings of the lower half of the modes. The modes have Bose–Einstein statistics, and the structure is frozen at every temperature. Anharmonicity, the long free paths of sound waves, any electrons' heat and a film's interfaces are left out.", "known_error": "It failed its check, and can read far too low. For 17 films of silicon nitride, silicon and carbon at room temperature, it gave a median 0.7 of the measured value, and 0.4 to 1.0 for eight in ten. It told them apart no better than one constant does. Hydrogenated silicon came out at a third of the measured value, and a bulk diamond-like carbon at under a tenth. Three carbon films read 0.8 to 1.5 at room temperature, and 0.4 to 0.9 at 100 K.", "cautions": ["Some of these results are doubtful; see the notes after them."], "at_300_k_w_per_m_k": 1.01, "along_x_y_and_z_at_300_k_w_per_m_k": [1.08, 1.05, 0.905], "by_temperature_w_per_m_k": {"100 K": 0.588, "150 K": 0.79, "200 K": 0.904, "250 K": 0.97, "300 K": 1.01, "400 K": 1.06, "500 K": 1.08, "600 K": 1.09}, "notes_on_the_results": {"cautions": ["In this cell, halving or doubling the Gaussian changes the value at 300 K by 19%.", "In this cell, halving or doubling the Gaussian changes the value at 100 K by 24%."]}}, "run_times": ["r²SCAN+rVV10 relaxation, perturbation theory and Allen–Feldman sums in our DFT code (100 atoms): 1,380 s on 16 vCPUs (AMD EPYC)."]}